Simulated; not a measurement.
{"material": "A free film of polar orthorhombic (Pca2₁) ZrO2 with (100) faces, 6 layers of cations thick, at its crystal's own lattice, with 1 × (O replaced by 2 F) on each face of the cell", "series": ["A free film of polar orthorhombic (Pca2₁) ZrO2 with (100) faces, 6 layers of cations thick, at its crystal's own lattice, with both faces ended alike. What changes is the ending.", "A free film of a compound in the phase polar orthorhombic (Pca2₁) with (100) faces, 6 layers of cations thick, at its crystal's own lattice, with 1 × (O replaced by 2 F) on each face of the cell. What changes is the compound.", "A free film of ZrO2 with faces that come from the fluorite cube's {100}, 6 layers of cations thick, at its crystal's own lattice, with 1 × (O replaced by 2 F) on each face of the cell. What changes is the phase and its face.", "A free film of polar orthorhombic (Pca2₁) ZrO2 with (100) faces, 6 layers of cations thick, at its crystal's own lattice, with n × (O replaced by 2 F) on each face of the cell. What changes is the number n."], "method": "Plane-wave PAW DFT in VASP 6.6.1, with static nuclei and a 600 eV cutoff, on a neutral periodic film of Zr12O22F4 with 14 Å of vacuum and a dipole correction. It was cut from the crystal's r²SCAN+rVV10 structure (indexed on a cell of 5.273, 5.062 and 5.085 Å at 90.0°, 90.0° and 90.0°), with a face of 5.062 × 5.085 Å at 90.0°. Energies are on a 2×2 k-mesh that is shifted off Γ. Levels are on a 2×2 one with Γ, which can miss a band's edge, and so are HSE06's energies, as differences from r²SCAN+rVV10's. One-shot HSE06 is HSE06's energy and levels on r²SCAN+rVV10's orbitals, without self-consistency. There is no vibrational energy, substrate or electrode. The learned potential PET-MAD, with an electrostatic term of ours, relaxed 429 arrangements of a face on 1 cut of the crystal, with the inside held, and then 27 whole films. With its steps, r²SCAN+rVV10 relaxed 3 structures, and this is the lowest that keeps the phase. The others ended +0.08 and +0.15 eV from it. No larger cell was searched, and no other phase unless the film fell into it. Every atom was free, with no symmetry. The other functionals' values are single points on that structure and on its crystal's. By our own marks, a film keeps its phase if at most a twentieth of its middle layers' bonds break, as few are new, and as vectors they lie within 0.35 Å of the crystal's on average. A bond that moves by over 1.2 Å counts as broken.", "known_errors": ["We have no measured energy for this sort of ending.", "The crystals' ionisation energies in HSE06, one-shot or self-consistent, against 9 from photoemission on oxides and GaN: 7% off on average (our mark is 10%), and 3 are too large in size; the changes between them are 71% off (mark 50%), and 24 of 27 go the right way. This missed our marks.", "A search with twice the effort, from another seed, found a lower form, by over 0.02 J/m², in 3 of 34 films with an ending or moved ions that keep their phase. The largest gain was 0.09 J/m², or 8% of their mean surface energy.", "The records give the forms so found, but a film with no such start may have missed as much.", "In PBEsol, Quantum ESPRESSO's energies for each area differ from VASP's by 1.1% on average, in 82 of our bare films.", "On average over the 319 of our bare ZrO2 films that had both, one-shot HSE06 differs from self-consistent HSE06 by 0.2% in the energy for each area, +0.05 eV (+0.6%) in the ionisation energy and +0.12 eV (+2.4%) in the gap."], "doubts": ["Some of these results are doubtful; see the notes after them."], "thickness_at_the_crystal's_density_nm": 1.58, "r²SCAN+rVV10_phase": "Of the 42 bonds that its middle has as cut, it has broken 0, and it has made 0 new. As vectors they lie 0.04 Å from the crystal's. The coordination there is 6.7. So it keeps its phase.", "energies": {"about": "The film's energy over that of its crystal and the gases, for the area of its two faces, so it's their mean. The cell takes up 4 HF and gives off 2 H2O, as free molecules at 0 K.", "surface_energy_J_per_m2": {"r²SCAN+rVV10": 0.07, "r²SCAN": -0.126, "PBEsol": -0.047, "LDA": -0.008, "one-shot HSE06": -0.122, "HSE06": -0.125}, "the_compound's_usual_phase": "monoclinic (P2₁/c)", "the_film's_energy_over_that_phase's_crystal_and_the_gases_meV_per_cation": {"r²SCAN+rVV10": 53.4, "r²SCAN": 16.3, "PBEsol": 39.6, "LDA": 37.9, "one-shot HSE06": 29.6, "HSE06": 29.2}, "its_own_crystal's_part_of_that_meV_per_cation": {"r²SCAN+rVV10": 34.8, "r²SCAN": 50.0, "PBEsol": 52.3, "LDA": 40.1, "one-shot HSE06": 62.4, "HSE06": 62.7}, "coverage": "3.89 × (O replaced by 2 F) per nm²", "energy_of_the_change_from_the_bare_film_eV": {"for": "each (O replaced by 2 F)", "r²SCAN+rVV10": -2.725, "r²SCAN": -2.619, "PBEsol": -2.416, "LDA": -2.804, "one-shot HSE06": -2.401, "HSE06": -2.407, "methods_agree_on_the_sign": "yes"}}, "r²SCAN+rVV10_stress": {"about": "The film's stress beyond its crystal's, as the mean of its two faces. It's positive where a face would shrink, and x is along the cell's first axis.", "surface_stress_N_per_m": {"xx": -0.03, "yy": -0.56, "xy": -1.61}}, "r²SCAN+rVV10_polarisation": {"cations'_mean_shift_against_the_anions_along_x_y_and_the_normal_A": {"in_the_crystal": [0.0, -0.289, 0.0], "in_the_film's_middle": [0.003, -0.279, 0.0]}, "about_that_shift": "The film's is the crystal's, plus the mean change in each middle cation's offset from the centre of the 8 anions that are its nearest in the unstrained crystal.", "that_shift_in_the_middle_along_the_crystal's_as_percent_of_it": 97}, "levels_eV": {"the_top's_vacuum_over_the_bottom's": {"r²SCAN+rVV10": 0.0, "r²SCAN": 0.0, "PBEsol": 0.0, "LDA": 0.0, "HSE06": 0.0}, "about_the_edges": "Against the vacuum beside each face. The film's own edges are its last filled and first empty levels, wherever in the film they lie. The crystal's edges are those of the bulk, placed by the mean potential at the middle layers' cations, so they leave out surface states and confinement.", "the_film's_own_edges": {"r²SCAN+rVV10": {"top": {"ionisation_energy": 8.3, "electron_affinity": 3.71}, "bottom": {"ionisation_energy": 8.3, "electron_affinity": 3.71}, "gap": 4.59}, "one-shot HSE06": {"top": {"ionisation_energy": 9.06, "electron_affinity": 3.25}, "bottom": {"ionisation_energy": 9.06, "electron_affinity": 3.24}, "gap": 5.82}, "HSE06": {"top": {"ionisation_energy": 9.09, "electron_affinity": 3.37}, "bottom": {"ionisation_energy": 9.09, "electron_affinity": 3.37}, "gap": 5.72}}, "the_crystal's_edges": {"r²SCAN+rVV10": {"top": {"ionisation_energy": 8.19, "electron_affinity": 3.8}, "bottom": {"ionisation_energy": 8.18, "electron_affinity": 3.8}, "gap": 4.38}, "one-shot HSE06": {"top": {"ionisation_energy": 8.93, "electron_affinity": 3.32}, "bottom": {"ionisation_energy": 8.93, "electron_affinity": 3.32}, "gap": 5.61}, "HSE06": {"top": {"ionisation_energy": 8.98, "electron_affinity": 3.48}, "bottom": {"ionisation_energy": 8.98, "electron_affinity": 3.48}, "gap": 5.51}}, "change_in_the_crystal's_ionisation_energy_from_the_bare_film_as_the_faces'_mean": {"r²SCAN+rVV10": 0.41, "one-shot HSE06": 0.4, "HSE06": 0.44, "methods_agree_on_the_sign": "yes"}}, "r²SCAN+rVV10_structure": {"about": "Coordinations are Hoppe's effective ones, with their weighted bond lengths. An anion's charge is Bader's, with its hydrogens'. A face's anions are those down to 1.2 Å under its outer layer of cations.", "space_group_within_0.05_A": "Pc", "its_cut_leaves_two_like_faces": true, "the_crystal": {"coordination": 6.8, "bond_A": 2.148, "bader_charge_e": 2.68, "anions": ["4 O on 3 cations at 2.12 Å, -1.33 e", "4 O on 4 cations at 2.19 Å, -1.35 e"]}, "layers_of_cations_from_the_top": {"coordination": [6.0, 6.6, 6.7, 6.7, 6.6, 6.0], "bond_A": [2.094, 2.141, 2.145, 2.145, 2.142, 2.094], "bader_charge_e": [2.69, 2.68, 2.68, 2.68, 2.68, 2.69]}, "spacings_between_them_A": [2.647, 2.643, 2.641, 2.643, 2.647], "their_changes_from_the_crystal's_percent": [0.4, 0.3, 0.2, 0.3, 0.4], "each_face's_anions_and_any_foreign_ones_inside": {"top": ["2 F on 2 cations at 2.13 Å, -0.76 e", "1 O on 2 cations at 1.95 Å, -1.16 e", "1 O on 3 cations at 2.14 Å, -1.35 e"], "bottom": ["2 F on 2 cations at 2.13 Å, -0.76 e", "1 O on 2 cations at 1.95 Å, -1.16 e", "1 O on 3 cations at 2.14 Å, -1.35 e"]}, "cell_A": [[5.062, 0.0, 0.0], [0.0, 5.085, 0.0], [0.0, 0.0, 29.7]], "fractional_positions": {"F": "0.5483 0.4762 0.7635; 0.0337 0.5820 0.7483; 0.0329 0.0812 0.2517; 0.5475 0.9749 0.2365", "O": "0.4500 0.9758 0.7574; 0.9222 0.1035 0.7037; 0.4481 0.5117 0.6804; 0.4619 0.0116 0.6717; 0.9262 0.6090 0.6590; 0.0602 0.1106 0.6105; 0.5307 0.5007 0.5926; 0.5272 0.0012 0.5843; 0.0593 0.6084 0.5687; 0.9251 0.1089 0.5208; 0.4553 0.5015 0.5040; 0.4553 0.0015 0.4960; 0.9250 0.6088 0.4792; 0.0589 0.1080 0.4312; 0.5268 0.5008 0.4156; 0.5302 0.0003 0.4074; 0.0597 0.6102 0.3895; 0.9254 0.1083 0.3410; 0.4610 0.5107 0.3283; 0.4472 0.0108 0.3196; 0.9212 0.6027 0.2963; 0.4488 0.4746 0.2426", "Zr": "0.2701 0.2523 0.7254; 0.6950 0.7666 0.7198; 0.7331 0.2611 0.6392; 0.2563 0.7504 0.6278; 0.2605 0.2497 0.5498; 0.7253 0.7509 0.5391; 0.7251 0.2508 0.4609; 0.2604 0.7495 0.4501; 0.2555 0.2498 0.3722; 0.7324 0.7603 0.3608; 0.6940 0.2657 0.2802; 0.2692 0.7513 0.2746"}}, "notes_on_the_results": {"doubts": ["The bare film that its change counts from is only metastable, 0.03 J/m² over one that has left the phase, in r²SCAN+rVV10."]}, "run_times": ["a crystal's r²SCAN+rVV10 relaxation in VASP, with steps from PET-MAD, 2 runs (12 atoms): 274 to 1,361 s each on 16 vCPUs (AMD EPYC).", "a search of the faces with the learned potential PET-MAD, 5 runs (36 to 38 atoms): 145 to 219 s each on 16 vCPUs (AMD EPYC, Intel Xeon).", "a film's r²SCAN+rVV10 relaxation in VASP, with steps from PET-MAD, 5 runs (36 to 38 atoms): 494 to 1,897 s each on 16 vCPUs (AMD EPYC).", "relaxations with the learned potential PET-MAD, 3 runs (36 to 38 atoms): 25 to 49 s each on 8 vCPUs (AMD EPYC, Intel Xeon).", "a film's single points in VASP, in r²SCAN+rVV10, r²SCAN, PBEsol and the LDA, with Bader's charges by critic2, 2 runs (36 to 38 atoms): 513 to 637 s each on 16 vCPUs (AMD EPYC, Intel Xeon).", "a film's one-shot HSE06 single point in VASP, after one in r²SCAN+rVV10, 2 runs (36 to 38 atoms): 331 to 418 s each on 16 vCPUs (AMD EPYC, Intel Xeon).", "a film's HSE06 single point in VASP, after one in r²SCAN+rVV10, 2 runs (36 to 38 atoms): 2,186 to 3,598 s each on 32 vCPUs (AMD EPYC, Intel Xeon).", "a crystal's single points in VASP, in r²SCAN+rVV10, r²SCAN, PBEsol and the LDA, with Bader's charges by critic2 (12 atoms): 202 s on 8 vCPUs (AMD EPYC).", "a crystal's one-shot HSE06 single point in VASP, after one in r²SCAN+rVV10, 3 runs (12 atoms): 118 to 197 s each on 8 vCPUs (AMD EPYC).", "a crystal's HSE06 single point in VASP, after one in r²SCAN+rVV10 (12 atoms): 620 s on 16 vCPUs (AMD EPYC).", "a crystal's single points in VASP, in r²SCAN+rVV10, r²SCAN, PBEsol and the LDA, with Bader's charges by critic2, 2 runs (12 atoms): 179 to 240 s each on 16 vCPUs (AMD EPYC).", "a crystal's HSE06 single point in VASP, after one in r²SCAN+rVV10, 2 runs (12 atoms): 1,148 to 1,197 s each on 32 vCPUs (AMD EPYC).", "a molecule's r²SCAN+rVV10 relaxation in VASP, and its single points in the other functionals, 2 runs (2 to 3 atoms): 457 to 496 s each on 16 vCPUs (AMD EPYC)."]}